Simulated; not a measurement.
{"formula": "SrPd4O8", "space_group": "R-3m", "property": "infrared spectrum", "method": {"name": "PBEsol+U (U = 3.5 eV on Pd), from the harmonic vibrations at Γ and the Born charges", "program": "dft", "known_error": "In our tests of r²SCAN on 200 measured infrared and Raman lines of 41 crystals, half of the frequencies were within 1.6% and nine in ten within 7%, soft ones worst, but no intensity was compared with a measurement; none of those tests was on a magnet or was in PBEsol+U."}, "notes": ["By symmetry, the optical modes are 3A1g + 4Eg, seen in Raman spectra alone; 6A2u + 8Eu, seen in infrared spectra alone; and 2A1u + A2g, seen in neither.", "Only a few kinds of bond are examined in naming a mode's motion, so it may also stretch others.", "The magnetic order has less symmetry than the atoms, and the modes are averaged over its domains, so any splitting that it causes is left out.", "The lines are at their harmonic, transverse frequencies. Stability away from Γ wasn't calculated. Intensities are areas, averaged over directions and for a mole of the formula as it's written. A relative one has the largest as 100, and is null where symmetry forbids the line. Brackets give the direction of the field that is absorbed. Only the main shares of the kinetic energy are given.", "The remaining notes are on the crystal's structure and ground state.", "r²SCAN can choose the wrong magnetic order, or give one to a crystal that really has none."], "caution": "The crystal's structure or ground state is in some doubt; see the notes after the results.", "values": {"infrared_active_lines": 14, "strongest_line_cm-1": 508, "its_intensity_km_per_mol": 4274, "total_intensity_km_per_mol": 6947, "highest_polar_longitudinal_frequency_cm-1": 603, "lines": [{"frequency_cm-1": 92, "symmetry": "Eu (⊥ c)", "relative_intensity": 2, "raman_active": false, "kinetic_energy": "Sr 80%, Pd 15%"}, {"frequency_cm-1": 129, "symmetry": "A2u (∥ c)", "relative_intensity": 0, "raman_active": false, "kinetic_energy": "Pd 93%"}, {"frequency_cm-1": 169, "symmetry": "A2u (∥ c)", "relative_intensity": 5, "raman_active": false, "kinetic_energy": "Sr 83%"}, {"frequency_cm-1": 179, "symmetry": "Eu (⊥ c)", "relative_intensity": 0, "raman_active": false, "kinetic_energy": "Pd 86%"}, {"frequency_cm-1": 182, "symmetry": "A1u", "relative_intensity": null, "raman_active": false, "kinetic_energy": "Pd 78%, O 22%"}, {"frequency_cm-1": 195, "symmetry": "Eu (⊥ c)", "relative_intensity": 0, "raman_active": false, "kinetic_energy": "Pd 82%, O 16%"}, {"frequency_cm-1": 288, "symmetry": "Eu (⊥ c)", "relative_intensity": 4, "raman_active": false, "kinetic_energy": "Pd 89%"}, {"frequency_cm-1": 338, "symmetry": "A2u (∥ c)", "relative_intensity": 0, "raman_active": false, "kinetic_energy": "Pd 84%"}, {"frequency_cm-1": 354, "symmetry": "Eg", "relative_intensity": null, "raman_active": true, "kinetic_energy": "O 100%", "motion": "stretches Pd–O"}, {"frequency_cm-1": 410, "symmetry": "A1g", "relative_intensity": null, "raman_active": true, "kinetic_energy": "O 100%"}, {"frequency_cm-1": 449, "symmetry": "Eg", "relative_intensity": null, "raman_active": true, "kinetic_energy": "O 100%", "motion": "stretches Pd–O"}, {"frequency_cm-1": 450, "symmetry": "Eu (⊥ c)", "relative_intensity": 4, "raman_active": false, "kinetic_energy": "O 94%", "motion": "stretches Pd–O"}, {"frequency_cm-1": 454, "symmetry": "A2u (∥ c)", "relative_intensity": 4, "raman_active": false, "kinetic_energy": "O 89%", "motion": "stretches Pd–O"}, {"frequency_cm-1": 481, "symmetry": "A1g", "relative_intensity": null, "raman_active": true, "kinetic_energy": "O 100%", "motion": "stretches Pd–O"}, {"frequency_cm-1": 483, "symmetry": "Eg", "relative_intensity": null, "raman_active": true, "kinetic_energy": "O 100%", "motion": "stretches Pd–O"}, {"frequency_cm-1": 485, "symmetry": "Eu (⊥ c)", "relative_intensity": 20, "raman_active": false, "kinetic_energy": "O 85%", "motion": "stretches Pd–O"}, {"frequency_cm-1": 492, "symmetry": "A1u", "relative_intensity": null, "raman_active": false, "kinetic_energy": "O 78%, Pd 22%", "motion": "stretches Pd–O"}, {"frequency_cm-1": 497, "symmetry": "A2g", "relative_intensity": null, "raman_active": false, "kinetic_energy": "O 100%", "motion": "stretches Pd–O"}, {"frequency_cm-1": 508, "symmetry": "Eu (⊥ c)", "relative_intensity": 100, "raman_active": false, "kinetic_energy": "O 82%, Pd 18%", "motion": "stretches Pd–O"}, {"frequency_cm-1": 514, "symmetry": "A1g", "relative_intensity": null, "raman_active": true, "kinetic_energy": "O 100%"}, {"frequency_cm-1": 522, "symmetry": "Eg", "relative_intensity": null, "raman_active": true, "kinetic_energy": "O 100%", "motion": "stretches Pd–O"}, {"frequency_cm-1": 544, "symmetry": "A2u (∥ c)", "relative_intensity": 2, "raman_active": false, "kinetic_energy": "O 92%", "motion": "stretches Pd–O"}, {"frequency_cm-1": 558, "symmetry": "Eu (⊥ c)", "relative_intensity": 16, "raman_active": false, "kinetic_energy": "O 78%, Pd 22%", "motion": "stretches Pd–O"}, {"frequency_cm-1": 579, "symmetry": "A2u (∥ c)", "relative_intensity": 4, "raman_active": false, "kinetic_energy": "O 76%, Pd 24%", "motion": "stretches Pd–O"}]}, "structure": {"cell": {"a": 6.192, "c": 17.914}, "sites": [["Sr", "3a", 0, 0, 0], ["Pd", "3b", 0, 0, 0.5], ["Pd", "9d", 0.5, 0, 0.5], ["O", "6c", 0, 0, 0.2213], ["O", "18h", 0.1535, 0.8465, 0.108]], "relaxed_in": "r²SCAN", "starting_structure": "a calculated one from the Alexandria database"}, "ground_state": {"method": "r²SCAN", "program": "dft", "energy_above_hull_meV_per_atom": 70, "magnetic_order": "antiferromagnetic"}, "notes_on_the_results": {"notes": ["In r²SCAN the gap is under 0.3 eV, so the crystal was relaxed again in PBEsol+U, with a U of 3.5 eV on Pd. These results are for that crystal, and the structure that is given is the one from which it began. The new cell is 1.3% smaller, and its gap on the k-mesh is 0.42 eV.", "The Born charges, as means over directions and each element's atoms, are 2.60 for Sr, 2.78 for Pd and −1.72 for O. A line's dipole needn't follow from the mean Born charges, since their principal values run from 1.68 to 4.44 for Sr, from 0.51 to 5.56 for Pd and from −2.89 to −0.32 for O.", "The remaining notes are on the crystal's structure and ground state.", "Without a U, the gap in r²SCAN of a compound with moments on an open d shell can be several times too narrow."]}, "run_times": {"this_property": ["PBEsol+U single point, 6 runs (26 atoms, 30 k-points, spin-polarised): 27 to 53 s each on 4 vCPUs (Intel Xeon), summing to 4.2 min.", "PBEsol+U single point, 2 runs (26 atoms, spin-polarised): 38 s (120 k-points) and 55 s (98 k-points) on 16 vCPUs (Intel Xeon).", "PBEsol+U search for the lowest filling of the orbitals (26 atoms, 9 k-points, spin-polarised, light settings): 24 s on 4 vCPUs (Intel Xeon).", "PBEsol+U relaxation (26 atoms, 64 k-points, spin-polarised, 6 steps): 48 s on 16 vCPUs (Intel Xeon).", "PBEsol+U single point with band energies, 3 runs (26 atoms, 98 k-points, spin-polarised): from 20 s (bands at 15 k-points) to 91 s (bands at 122 k-points) on 16 vCPUs (Intel Xeon), summing to 2.6 min.", "PBEsol+U DFPT Γ-point phonons, permittivity and Born charges with their ground state (26 atoms, 98 k-points, further k-points of its own for the field's response, spin-polarised): 17 min on 16 vCPUs (Intel Xeon).", "Together these used 6.2 vCPU-hours."]}}